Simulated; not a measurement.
{"formula": "Ba2GaSbO", "space_group": "P2_1/m", "property": "refractive index and optical absorption", "method": {"name": "r²SCAN+rVV10 by independent particles, moved to HSE06's gap, without excitons, local fields, phonons or spin–orbit coupling", "program": "dft", "known_error": "In our tests on 54 crystals with direct gaps over 1.2 eV, it missed the refractive index measured below the gap by 3% on average, while Abbe numbers were about a quarter too high, and absorption near the edge was often only half the measured."}, "notes": ["If p, d or f levels of Sb form a band edge, spin–orbit coupling mixes them, which can brighten a weak or forbidden transition, though not one that parity forbids, and can shrink the spread between polarisations.", "Coordinates of k are in the reciprocal axes of the conventional cell."], "caution": "The crystal's structure or ground state is in some doubt; see the notes after the results.", "values": {"refractive_index_at_long_wavelengths": 3.2, "electronic_permittivity": 10.2, "refractive_index_at_589_nm": 3.54, "refractive_index_at_589_nm_by_polarisation": {"at 25° from c": 2.82, "at 11° from a": 3.47, "along b": 4.2}, "birefringence_at_long_wavelengths": 0.589, "birefringence_at_589_nm": 1.379, "abbe_number": null, "onset_of_direct_absorption_at_1_per_μm_eV": 0.7, "onset_above_band_gap_eV": 0.2, "onset_of_direct_absorption_at_10_per_μm_eV": 1.7, "direct_absorption_at_589_nm_per_μm": 27, "efficiency_of_an_ideal_solar_cell_0.5_μm_thick_by_direct_absorption_percent": 13.0}, "structure": {"cell": {"a": 6.807, "b": 4.539, "c": 9.98, "beta": 104.46}, "sites": [["Ba", "2e", 0.1864, 0.25, 0.4088], ["Ba", "2e", 0.7045, 0.25, 0.9135], ["Ga", "2e", 0.649, 0.25, 0.3235], ["Sb", "2e", 0.1736, 0.25, 0.7881], ["O", "2e", 0.3729, 0.25, 0.2205]], "relaxed_in": "r²SCAN+rVV10", "starting_structure": "a calculated one from the Alexandria database"}, "ground_state": {"method": "r²SCAN+rVV10", "program": "dft", "energy_above_hull_meV_per_atom": 60, "magnetic_order": "none"}, "notes_on_the_results": {"notes": ["Every transition is moved up by 0.16 eV, which makes the least direct gap 0.69 eV, as in HSE06. The band gap in HSE06 is 0.50 eV, and without phonons nothing is absorbed between the two.", "The transition across r²SCAN+rVV10's least direct gap, at the zone-boundary point k = (0.5, 0, −0.5), is weak: its Kane energy 2|p|²/m is 0.89 eV, as a mean over polarisations. The first transition at that point whose mean Kane energy is 1 eV or more lies 1.09 eV higher.", "Some polarisation reaches 1 per μm at 0.69 eV, and each has done so by 1.00 eV. But they don't all reach it at once until 1.65 eV.", "Up to 8 eV, the mean ε₂, smoothed, has peaks of 9.9 at 2.2 eV and 10 at 3.3 eV.", "Light of 589 nm lies above the direct gap, so the index there is the real part of a complex one, which we haven't tested and which can change fast with the wavelength. The mean index doesn't rise from 656 nm to 486, where it is 3.59 and 2.95, so it has no Abbe number.", "Sunlight (AM1.5G) offers 66.7 mA/cm² above the band gap of 0.50 eV, of which a film 500 nm thick on a mirror, with no reflection at its front, absorbs 59.0 by direct transitions. With only the radiative loss of a perfect absorber with that gap, a film's efficiency would be 13.0%.", "The onsets share the error of HSE06's gap. In our tests on 27 semiconductors to which it gave under 1 eV, HSE06 missed the measured gap by 0.2 eV on average.", "The remaining notes are on the crystal's structure and ground state.", "In r²SCAN+rVV10, a gap as narrow as this crystal's is often half the real one, or less."]}, "run_times": {"this_property": ["HSE06 single point with band energies (10 atoms, 50 k-points, bands at 6 k-points): 29 s on 16 vCPUs (AMD EPYC).", "r²SCAN+rVV10 single point with independent-particle optics, 2 runs (10 atoms, 120 k-points): 42 s (1 k-point for the optics, 37 empty bands) and 17 min (73 empty bands) on 4 vCPUs (AMD EPYC).", "Together these used 78 vCPU-minutes."]}}